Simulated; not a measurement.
{"property": "core-level binding energies and their shifts (XPS)", "surface": "amorphous HfO₂ with 6.7 OH per nm²", "species": "HCHO (formaldehyde), after a reaction on the surface. It has become CH3O2 (with OH from the slab, bonded to the surface's Hf). Within the slab 2 Hf–O bonds opened.", "structure_from": "r²SCAN+rVV10 in our DFT code relaxed it, after a search with a learned potential. That search was for the whole adsorbate and met this product on the way, so other products may lie lower, and the barrier to it wasn't calculated. In that functional it lies at -1.12 eV from the clean slab and the free adsorbate.", "series": ["Core levels of the products of the adsorption of aldehydes and ketones on amorphous HfO₂ with 6.7 OH per nm², changing the groups on the carbonyl", "Core levels of the products of the adsorption of HCHO on hydroxylated amorphous oxides, changing the oxide"], "slab": "The slab was cut from a glass that the learned potential PET-MAD-S 1.6 quenched from the melt, and that r²SCAN+rVV10 relaxed to zero stress. Its lower part is held, and carries three split water molecules. That potential placed the water, and annealed the slab, and r²SCAN+rVV10 then chose among several forms. Here its cell has 64 O, 28 Hf, 16 H and C in all, on 1.19 nm², which makes 0.84 of the added species per nm². This is one patch of 1.2 nm² of one glass, whose sites differ from each other and from other patches'.", "definition": "A binding energy is the energy that takes one electron out of that atom's core shell, with the other electrons relaxed and the nuclei held, as in the main line of an X-ray photoelectron spectrum (XPS). It counts from the clean face's vacuum level, with the substrate's own lines held where they are on the clean face, as spectra are aligned in practice. A measured spectrum counts from the sample's Fermi level, and so lies several eV lower, so it's the distances between the lines here, the substrate's included, that compare with one. A shift is this line less the other, so that a positive one is a higher binding energy. Its initial-state part is the change in the depth of the shell's Kohn–Sham level without a hole, and its final-state part is the rest, which is negative where the hole is better screened. Satellites, multiplets and vibrations are left out.", "method": "Plane-wave PAW DFT in VASP 6.6.1, in r²SCAN, HSE06 and PBEsol, all on that one structure, with a cutoff of 450 eV, real-space projectors, Gaussian smearing of 0.05 eV, the Γ point, and the Coulomb kernel cut off across the vacuum. The PAW files are O, Hf_sv_GW, H and C. Each energy is the difference of two self-consistent total energies, with and without the hole (ΔSCF). The hole is spherical and has no spin, and the rest of the core is frozen. The runs have no spin. The electron leaves the slab. Our own classical correction turns the thin slab, with a hole in every cell, into a thick solid with one hole. It treats the hole as a charge in a layered dielectric (after Komsa and Pasquarello, Phys. Rev. Lett. 110, 095505, 2013), whose permittivity is the slab's own answer to a field in r²SCAN. With a hole the bands' fillings are held, with few or no empty bands, so VASP's warnings of too few bands and of their order are expected. The energy is minimised until a step gains under 3 meV, or for at most 16 steps (twice, if those still gain over 30), in PBEsol from the ground state's orbitals, and then in each other functional from the last one's. That aims at the state which grows out of the ground state, though where the hole pulls an empty level down, electrons can drift into it. Charges are Bader's, from critic2, and count the hole's own. They're only a rough guide to a shift, since a hole makes its atom's basin swell, and the border between two atoms of one element moves easily. So a species' gain of Bader electrons overstates what the hole draws from the slab, most of all where its atom is bonded to the surface. A bond here is a distance within about 0.4 Å of the sum of two covalent radii.", "scale": "The calculation gives only differences, so each functional is made to match one measured line of each element, which no shift depends on: O 1s at 539.9 eV in H2O gas (as given by Ozaki et al., 2016); C 1s at 290.84 eV in CH4 gas (as given by Wang and Chong, 2025); Hf 4f7/2 at 14.2 eV from the Fermi level in hafnium (as given by the X-Ray Data Booklet), with HSE06 made to match r²SCAN on HfCl4 gas instead. ", "known_errors": "Our lab check was on OH, water and small molecules on oxides, half of them on TiO₂. r²SCAN missed 14 measured shifts between two lines of one element in one sample by 0.30 eV on average, or 11% of their mean size (HSE06 by 0.31 eV and PBEsol by 0.29 eV), and by 1.1 at most, and had the right sign in 14 of the 14 of 0.2 eV or more. It missed 4 distances between lines of unlike elements by 0.34 eV on average, or 0.16% (HSE06 by 0.26 eV and PBEsol by 0.53 eV), and by 0.5 at most. That met our own marks. It had no case like this one, with such a species on this sort of substrate, so these values' errors may be larger. A transition metal's own line in a compound is less sure: r²SCAN missed 6 measured shifts of Ti, Cr, Fe and Co between gases by 0.45 eV on average, or 18% (HSE06 by 0.30 eV). The scale of Hf is set in a metallic crystal, and carries over to other materials less well. On such scales r²SCAN's binding energies of gases were off from measurements by -0.1 to +0.1 eV for Sn, -1.2 to -0.3 eV for Ti, -1.1 to -0.3 eV for Cr, +0.3 to +0.4 eV for Fe and +0.2 to +0.9 eV for Co (at most 0.3%), and no other element was tested. A distance between such a line and another element's has that error too, and shifts between like compounds should be surer. On the molecules by which we chose the PAW files, r²SCAN's shifts differed on average from those of all-electron PySCF, whose whole core relaxes, by 0.03 eV for O (2%; 8 molecules; 0.05 eV in the final-state part alone), 0.05 eV for C (1%; 10 molecules; 0.03 eV in the final-state part alone) and 0.04 eV for Hf (2%; 3 molecules; 0.25 eV in the final-state part alone). In tests on a few insulators and semiconductors, a line moved by 0.03 eV on average and 0.16 at most with the holes twice as far apart, at the same coverage (21 holes, in PBEsol); by 0.03 eV on average and 0.10 at most with a thicker slab (9 holes, in PBEsol); by 0.01 eV on average and 0.08 at most with a finer k-mesh (15 holes, in PBEsol); by 0.03 eV on average and 0.13 at most with a cutoff of 600 eV and exact projectors (9 holes, in r²SCAN). Between our thin slabs of one compound, the distance of the substrate's own lines from each other varies by up to about 0.4 eV (0.7 in SrTiO₃). No shift of a surface species from a free molecule was checked against measurements, and such a one also has the error of the face's vacuum level. The lines are for this coverage, and include the field of the species in the other cells. In three PBEsol tests outside metals, a quarter of the coverage moved a line by 0.14 to 0.37 eV, or 14 to 27% of the species' change to the vacuum level. A line also depends on its structure: bonds 0.02 Å shorter moved one molecule's Hf 4f by 0.22 eV.", "substrate": {"about": "Its own lines are of a hole on one atom near the clean slab's middle, which is only 6 Å under its outermost atoms, moved by their initial-state shifts to the mean of that element's atoms there.", "binding_energy_eV": {"Hf 4f7/2": {"r²SCAN": 20.53, "HSE06": 20.5, "PBEsol": 20.19}, "O 1s": {"r²SCAN": 534.35, "HSE06": 534.35, "PBEsol": 534.51}}, "standard_deviation_of_those_atoms'_levels_in_r²SCAN_eV": {"Hf": 0.2, "O": 0.3}, "electronic_permittivity_in_the_slab's_middle_in_r²SCAN": 4.4, "change_of_the_vacuum_level_from_the_clean_face's_in_r²SCAN_eV": 0.36}, "lines": [{"line": "O 1s", "atom": "O1", "which_is": "O in CH2O, bonded to C, and to 2 Hf of the surface", "atoms_like_it_with_itself": 1, "bond_lengths_ang": {"C": [1.42], "surface Hf": [2.19, 2.22]}, "height_over_the_clean_face's_outermost_heavy_atom_ang": -1.8, "binding_energy_eV": {"r²SCAN": 535.73, "HSE06": 535.74, "PBEsol": 535.82}, "shifts": [{"from": "the substrate's own line", "eV": {"r²SCAN": 1.38, "HSE06": 1.39, "PBEsol": 1.3}, "initial-state_part_in_r²SCAN_eV": 0.73, "final-state_part_in_r²SCAN_eV": 0.65}, {"from": "free HCHO's O bonded to C", "eV": {"r²SCAN": -3.71, "HSE06": -3.69, "PBEsol": -3.79}, "initial-state_part_in_r²SCAN_eV": -0.99, "final-state_part_in_r²SCAN_eV": -2.72}], "in_r²SCAN": {"bader_charge_without_and_with_the_hole_e": [-1.26, -0.74], "species'_gain_of_bader_electrons_with_the_hole": 0.37, "correction_for_the_hole's_images_already_included_eV": 2.57}}, {"line": "C 1s", "atom": "C2", "which_is": "C in CH2O, bonded to 2 H and O, and to O of the surface", "atoms_like_it_with_itself": 1, "bond_lengths_ang": {"H": [1.09, 1.1], "O": [1.42], "surface O": [1.39]}, "height_over_the_clean_face's_outermost_heavy_atom_ang": -0.6, "binding_energy_eV": {"r²SCAN": 291.93, "HSE06": 292.01, "PBEsol": 291.82}, "shifts": [{"from": "free HCHO's C bonded to 2 H and O", "eV": {"r²SCAN": -2.71, "HSE06": -2.66, "PBEsol": -2.77}, "initial-state_part_in_r²SCAN_eV": -0.63, "final-state_part_in_r²SCAN_eV": -2.08}], "in_r²SCAN": {"bader_charge_without_and_with_the_hole_e": [1.05, -0.03], "species'_gain_of_bader_electrons_with_the_hole": 0.71, "correction_for_the_hole's_images_already_included_eV": 2.73}}, {"line": "Hf 4f7/2", "atom": "Hf3", "which_is": "surface Hf bonded to 6 O, and to O of the species", "atoms_like_it_with_itself": 1, "bond_lengths_ang": {"O": [2.08, 2.08, 2.18, 2.2, 2.26, 2.27], "species O": [2.22]}, "height_over_the_clean_face's_outermost_heavy_atom_ang": -3.7, "binding_energy_eV": {"r²SCAN": 21.04, "HSE06": 21.06, "PBEsol": 20.67}, "shifts": [{"from": "the substrate's own line", "eV": {"r²SCAN": 0.52, "HSE06": 0.56, "PBEsol": 0.48}, "initial-state_part_in_r²SCAN_eV": 0.53, "final-state_part_in_r²SCAN_eV": -0.01}], "in_r²SCAN": {"bader_charge_without_and_with_the_hole_e": [2.67, 2.78], "correction_for_the_hole's_images_already_included_eV": 2.35}}, {"line": "O 1s", "atom": "O4", "which_is": "surface O bonded to H, and to C of the species", "atoms_like_it_with_itself": 1, "bond_lengths_ang": {"H": [0.98], "species C": [1.39]}, "hydrogen_bonds": ["donated to O, 1.79 Å from the H"], "height_over_the_clean_face's_outermost_heavy_atom_ang": -0.2, "binding_energy_eV": {"r²SCAN": 536.65, "HSE06": 536.67, "PBEsol": 536.67}, "shifts": [{"from": "the substrate's own line", "eV": {"r²SCAN": 2.31, "HSE06": 2.32, "PBEsol": 2.16}, "initial-state_part_in_r²SCAN_eV": 0.6, "final-state_part_in_r²SCAN_eV": 1.71}], "in_r²SCAN": {"bader_charge_without_and_with_the_hole_e": [-1.23, -0.79], "correction_for_the_hole's_images_already_included_eV": 2.73}}, {"line": "Hf 4f7/2", "atom": "Hf5", "which_is": "surface Hf bonded to 5 O, and to O of the species", "atoms_like_it_with_itself": 1, "bond_lengths_ang": {"O": [1.99, 2.01, 2.01, 2.13, 2.25], "species O": [2.19]}, "height_over_the_clean_face's_outermost_heavy_atom_ang": -2.4, "binding_energy_eV": {"r²SCAN": 20.9, "HSE06": 20.91, "PBEsol": 20.53}, "shifts": [{"from": "the substrate's own line", "eV": {"r²SCAN": 0.37, "HSE06": 0.41, "PBEsol": 0.34}, "initial-state_part_in_r²SCAN_eV": 0.15, "final-state_part_in_r²SCAN_eV": 0.22}], "in_r²SCAN": {"bader_charge_without_and_with_the_hole_e": [2.65, 2.81], "correction_for_the_hole's_images_already_included_eV": 2.43}}], "agreement_of_the_functionals": {"shifts_whose_sign_they_agree_on": 6, "shifts_whose_sign_they_disagree_on": 0, "their_mean_span": "0.10 eV, or 6% of the shifts' mean size"}, "clean_face's_top_atoms'_binding_energies_in_r²SCAN_eV": ["O bonded to H and 2 Hf, 2.6 Å deep: 535.39", "O bonded to H and 2 Hf, 1.3 Å deep: 536.52", "Hf bonded to 6 O, 3.3 Å deep: 20.79", "O bonded to H and Hf, 1.5 Å deep: 535.20", "Hf bonded to 7 O, 3.3 Å deep: 20.74", "O bonded to 3 Hf, 3.4 Å deep: 534.43", "O bonded to 4 Hf, 3.5 Å deep: 533.94", "O bonded to 4 Hf, 3.2 Å deep: 534.44"], "structure": {"about": "In Å, with z along the outward normal. The atoms with lines are numbered, and the rest of the species and the slab's nearest atoms follow.", "cell_ang": [[11.045, 0.0, 0.0], [-0.301, 10.819, 0.0], [0.0, 0.0, 24.0]], "atoms": ["O1 0.00 0.00 0.00", "C2 -0.72 -0.12 1.22", "Hf3 -0.86 -0.58 -1.96", "O4 -0.97 -1.45 1.54", "Hf5 1.51 1.47 -0.62", "H -0.13 0.30 2.04", "H -1.66 0.44 1.11", "H -1.59 -1.77 0.85", "O 3.14 2.00 -1.61", "O 0.47 3.00 -1.40", "O 1.00 0.31 -2.18", "O -2.67 -0.78 -2.98", "O 1.61 2.95 0.91", "O -0.11 -2.57 -2.47", "O -1.85 1.36 -1.63", "O 3.12 0.02 0.00", "O -0.33 -0.50 -4.16", "O -2.14 -2.07 -0.83", "H -0.02 -3.62 1.21", "H 2.00 2.95 1.78", "H 3.02 -0.90 0.30", "O -0.18 -4.20 0.45", "Hf 4.49 0.26 -1.56", "Hf -1.18 -3.90 -1.35", "O -1.07 3.73 0.54", "Hf -2.39 -0.43 -5.01", "Hf -3.68 1.20 -2.72", "Hf 1.73 0.44 -4.08", "Hf -4.02 -2.09 -1.96", "Hf 0.26 -2.70 -4.53", "Hf 0.76 4.83 0.12"]}, "run_times": ["the ground state of a slab in VASP, in PBEsol and then r²SCAN and then HSE06, with its answer to a field (109 atoms): 1,748 s on 16 vCPUs (AMD EPYC).", "a core hole of a slab in VASP, in PBEsol and then r²SCAN and then HSE06, 5 runs (109 atoms): 1,296 to 1,695 s each on 16 vCPUs (AMD EPYC)."]}